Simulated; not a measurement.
{"formula": "ScTiSb", "space_group": "I4/mmm", "property": "magnetic moments under pressure", "method": {"name": "r²SCAN, from cells of slightly less and more volume with the shape and atoms relaxed, at 0 K", "program": "dft", "known_error": "In our tests of r²SCAN on three strongly magnetic metals, the net moment's fall with pressure was within 12% of the measured one in two of them, but three times too small in YFe₂, and in 29 crystals whose d ln m/d ln V was 1 or more, another meta-GGA found no magnetic order in half, and typically differed by a factor of two in the rest."}, "notes": ["The values leave out spin–orbit coupling.", "The remaining notes are on the crystal's structure and ground state.", "r²SCAN can give a metal moments that are too large, or that the real one lacks, and can choose the wrong order."], "caution": "The crystal's structure or ground state is in some doubt; see the notes after the results.", "values": {"log_moment_slope_with_log_volume": 3.31, "hydrostatic_bulk_modulus_GPa": 82.8}, "structure": {"cell": {"a": 4.086, "c": 15.28}, "sites": [["Sc", "4e", 0, 0, 0.1715], ["Ti", "4c", 0, 0.5, 0], ["Sb", "4e", 0, 0, 0.365]], "relaxed_in": "r²SCAN", "starting_structure": "a calculated one from the Open Quantum Materials Database"}, "ground_state": {"method": "r²SCAN", "program": "dft", "energy_above_hull_meV_per_atom": 10, "magnetic_order": "antiferromagnetic"}, "notes_on_the_results": {"notes": ["With 2% less and more volume (steps of 0.02 in ln V), and the shape and atoms relaxed, in the same magnetic order, the pressure changes by +1.73 and −1.58 GPa, which is a bulk modulus of 82.8 GPa. Each 1% of volume changes a by 0.42% and c by 0.15%.", "The integral of the spin density's size, which is 0.52 μB per atom, changes by −6.90% when squeezed and by +6.34% when stretched, so d ln m/d ln V is 3.31.", "The remaining notes are on the crystal's structure and ground state.", "The crystal lies 10 meV per atom above another structure of this formula, one from Alexandria in space group P4/nmm.", "In its magnetic order, a distortion strains the crystal by up to 0.3%, which is averaged out in the structure that is given."]}, "run_times": {"this_property": ["r²SCAN relaxation in a fixed cell, 6 runs (12 atoms, 420 k-points, spin-polarised): from 30 s (2 steps) to 1.9 min (4 steps) on 16 vCPUs, summing to 7.6 min."]}}